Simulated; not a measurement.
{"formula": "BaCa3Se4", "space_group": "P4/mmm", "property": "refractive index and optical absorption", "method": {"name": "r²SCAN+rVV10 by independent particles, moved to HSE06's gap, without excitons, local fields, phonons or spin–orbit coupling", "program": "dft", "known_error": "In our tests on 54 crystals with direct gaps over 1.2 eV, it missed the refractive index measured below the gap by 3% on average, while Abbe numbers were about a quarter too high, and absorption near the edge was often only half the measured."}, "notes": ["The onsets share the error of HSE06's gap. In our tests on 150 semiconductors to which it gave 1 to 4 eV, HSE06 missed the measured gap by 0.3 eV on average, and was up to about 1 eV too narrow in ionic ones.", "The remaining notes are on the crystal's structure and ground state.", "The gap in r²SCAN+rVV10 is typically 20 to 30% too narrow, by our tests."], "caution": "Some of these results are doubtful; see the notes after them.", "values": {"refractive_index_at_long_wavelengths": 2.24, "electronic_permittivity": 5.01, "refractive_index_at_589_nm": 2.36, "birefringence_at_long_wavelengths": 0.002, "birefringence_at_589_nm": 0.004, "abbe_number": 13, "onset_of_direct_absorption_at_1_per_μm_eV": 3.07, "onset_above_band_gap_eV": 0.27, "onset_of_direct_absorption_at_10_per_μm_eV": 3.89, "direct_absorption_at_589_nm_per_μm": 0, "efficiency_of_an_ideal_solar_cell_0.5_μm_thick_by_direct_absorption_percent": 4.7}, "structure": {"cell": {"a": 4.35, "c": 12.171}, "sites": [["Ba", "1a", 0, 0, 0], ["Ca", "1b", 0, 0, 0.5], ["Ca", "2h", 0.5, 0.5, 0.2586], ["Se", "1c", 0.5, 0.5, 0], ["Se", "1d", 0.5, 0.5, 0.5], ["Se", "2g", 0, 0, 0.2624]], "relaxed_in": "r²SCAN+rVV10", "starting_structure": "a calculated one from the Open Quantum Materials Database"}, "ground_state": {"method": "r²SCAN+rVV10", "program": "dft", "energy_above_hull_meV_per_atom": 78, "magnetic_order": "none"}, "notes_on_the_results": {"notes": ["Every transition is moved up by 0.49 eV, which makes the least direct gap 2.80 eV, as in HSE06. That is also its band gap.", "The transition across r²SCAN+rVV10's least direct gap, at Γ, is weak: its Kane energy 2|p|²/m is 0.45 eV, as a mean over polarisations (0.67 across c and 0.00 along c). That is summed over the 2 transitions within about 0.03 eV of the lowest. The first transition at that point whose mean Kane energy is 1 eV or more lies 0.28 eV higher.", "Some polarisation reaches 1 per μm at 2.93 eV, and at 3.10 eV all of them do, a spread of 0.17 eV. By axis, it is first reached at 2.93 eV across c and 3.10 eV along c.", "Up to 10 eV, the mean ε₂, smoothed by 0.1 eV, has peaks of 7.4 at 6.4 eV and 7.6 at 7.4 eV.", "Sunlight (AM1.5G) offers 3.1 mA/cm² above the band gap of 2.80 eV, of which a film 500 nm thick on a mirror, with no reflection at its front, absorbs 2.0. With only the radiative loss of a perfect absorber with that gap, a film's efficiency would be 4.7%.", "Spin–orbit coupling, which is left out, narrows the least direct gap by 0.17 eV, and may move the onsets by as much. The Abbe number would be lower, with the edge so near to blue light."]}, "run_times": {"this_property": ["HSE06 single point with band energies (8 atoms, 36 k-points, bands at 2 k-points): 10 s on 16 vCPUs (AMD EPYC).", "r²SCAN+rVV10 single point with independent-particle optics (8 atoms, 100 k-points, 50-point k-mesh for the optics, 114 bands, k·p interpolation between the k-points): 52 s on 4 vCPUs (Intel Xeon).", "r²SCAN+rVV10 single point with independent-particle optics (8 atoms, 100 k-points, 1 k-point for the optics, 36 empty bands): 19 s on 4 vCPUs (Intel Xeon).", "Together these used 7.4 vCPU-minutes."]}}